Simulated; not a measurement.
{"property": "XPS core-level shifts at a defect", "host": "SiGe, ordered as zinc blende (the real alloy is random)", "formula": "SiGe", "space_group": "F-43m", "defect": "Pd on a site of Si", "symbol": "Pd_Si(-2)", "charge": -2, "series": ["Core-level shifts of the host's atoms around a guest on a site of Si in SiGe, ordered as zinc blende (the real alloy is random)"], "method": "Every value is calculated by DFT, and not measured, in the plane-wave PAW program VASP 6.6.1. The cell has 216 sites, on a lattice from r²SCAN in our DFT code, with one mean-value k-point, a cutoff of 410 eV, a finer grid for the density than usual and the PAW files Ge_GW, Pd and Si_GW. The Ge that gets a hole has Ge_d_GW instead, whose d shell is in the valence, both with the hole and without, but not in the relaxation or the table of atoms. The start is the lowest state of this charge in an earlier search of many sites, shapes and spins, in r²SCAN and HSE06. Its relaxation is in the meta-GGA r²SCAN, as a closed shell. That state's bonds, charges and core levels are used to choose at most three atoms, within 5.5 Å of the defect. On that structure, r²SCAN, the screened hybrid HSE06 and the GGA PBEsol give each one's binding energy as the difference of two total energies (ΔSCF), without and with a whole core hole. Its electron leaves the cell, the valence electrons relax, and the atoms and the other core electrons are held. The hole has no spin, and there is no spin–orbit coupling. Such an energy holds a constant of the PAW file, so only its shift is given, from a reference in the same supercell. Our own code aligns each cell with the perfect one by its far atoms' core levels, and takes out the potential of a charged defect's images, as Kumagai and Oba's point charges (Phys. Rev. B 89, 195205) in the crystal's calculated static permittivity. Bader charges are from critic2, with the smooth valence density summed in the whole density's basins, so they can differ from all-electron ones. The warm-ups start from neutral atoms' density, which in a charged cell draws a harmless warning from VASP's mixer (BRMIX).", "definitions": "A positive shift is to a higher binding energy. It's that between two peaks of one sample, with one Fermi level, in the limit of few defects. A defect that moves the Fermi level also moves all the peaks together, which isn't counted. A charged defect's own potential is counted, with no screening by free carriers or by a nearby defect of the other sign. The initial-state part is from the Kohn–Sham core level in the ground state, and the screening part is the rest, which is negative where the electrons screen the hole better than at the reference. The final state is the one that an SCF with a closed shell reached, and there are no satellites, widths or intensities. Few atoms lie beside a dilute defect, so a shift doesn't show that its peak could be seen. A small v is a vacancy.", "lab_check": "This method missed its lab check, whose mark was a mean miss of 25%. On 36 shifts of a host's atom with one or two known bonds changed, r²SCAN's mean miss was 0.63 eV, or 56% of the measured shifts' mean size (59% in HSE06 and 52% in PBEsol). Of the 34 that were measured at 0.3 eV or more, it gave 33 the right sign and 1 almost no shift, but it gave the smaller shift of Si–H in silicon the wrong sign. All are lines of O, C, Si, Ge or As, so no metal's line was checked, and none was measured at a lone defect in a bulk crystal. They are of the same bond at a surface, at an interface or in a film, where its strain, screening and charge differ. Our shift was too large in 13 of the 14 where our defect was charged (mostly O–H), and too small in 15 of the 22 where it was neutral. On 6 shifts between two forms of a guest, mostly in heavily doped or implanted samples, r²SCAN's mean miss was 2.55 eV (89%), with every sign right. Most of that miss is from two shifts in SiO₂ between forms of opposite charge, which it made about 2.5 times too large.", "known_error": "In our tests in r²SCAN, a cell about twice as large moved 35 shifts at 16 charged defects by a mean 0.02 eV (1.5% of their mean size) and at most 0.08, and 12 shifts at 6 neutral ones by a mean 0.04 eV (6%) and at most 0.15, at a deep defect in silicon. A cutoff of 600 eV with harder PAW files for the light elements moved 20 shifts by a mean 0.01 eV (0.7%). Like atoms' core levels in the perfect cells differ by up to 0.04 eV, and mostly by under 0.01, so a shift of under 0.1 eV means little. Searching 47 defects again, with three times the random moves, found a state that was over 0.1 eV lower at 5 of their 154 stable charges (3%), all in oxides.", "notes": ["In the search for starts, another spin was too close to this closed shell to tell which is lower.", "Pd's own line isn't given, as this defect is the reference for Pd's other forms in this crystal.", "With one k-point, atoms that should be alike beside a deep defect in silicon can differ in their places and shifts, and the most shifted of them is the one given. This host's narrow gap probably gives it the same error.", "In our tests on a few gas molecules, the frozen core of this PAW file for Si made Si 2p shifts about 10% larger than all-electron ΔSCF's in PySCF with bonds to F or Cl, and about 20% with bonds to O."], "lines": [{"line": "Ge 2p", "atom": "Ge5", "which": "the Ge whose bonds the defect changes most, or one of several such, which is on or near a site of its own, 2.4 Å from the nearest part of the defect", "neighbours_in_r²SCAN": "3 Si at 2.35 to 2.40 Å and 1 Pd at 2.39 Å", "against": "the line of Ge in the perfect crystal", "shift_eV": {"r²SCAN": -1.26, "HSE06": -1.28, "PBEsol": -1.14}, "agreement_between_methods": "The three methods agree on the sign. They span 0.14 eV, or 11% of their mean size.", "parts_in_r²SCAN_eV": {"initial_state": -1.15, "screening": -0.11}, "alignment_and_images_included_in_r²SCAN_eV": -0.37, "reference_sites_in_r²SCAN": [{"neighbours": "4 Si at 2.40 Å", "Bader_charge_e": -0.35}]}, {"line": "Si 2p", "atom": "Si14", "which": "of the Si at and around the defect, the one with the largest initial-state shift, which is on or near a site of its own, 4.0 Å from the nearest part of the defect", "neighbours_in_r²SCAN": "4 Ge at 2.35 to 2.41 Å", "against": "the line of Si in the perfect crystal", "shift_eV": {"r²SCAN": -0.7, "HSE06": -0.72, "PBEsol": -0.65}, "agreement_between_methods": "The three methods agree on the sign. They span 0.07 eV, or 10% of their mean size.", "parts_in_r²SCAN_eV": {"initial_state": -0.68, "screening": -0.02}, "alignment_and_images_included_in_r²SCAN_eV": -0.36, "reference_sites_in_r²SCAN": [{"neighbours": "4 Ge at 2.40 Å", "Bader_charge_e": 0.35}]}], "structure_in_r²SCAN": {"shape": "One Pd lies on a 4-fold site of Si, with 4 Ge at 2.37 to 2.39 Å.", "largest_force_eV_per_Å": 0.03, "triplet_above_the_closed_shell_at_this_structure_and_k_point_eV": 0.3, "primitive_cell_Å": ["2.7734 -2.7734 0.0000", "-2.7734 0.0000 -2.7734", "2.7734 2.7734 0.0000"], "supercell_matrix": [[3, 6, 3], [3, 0, 3], [3, 0, -3]], "nearest_image_Å": 16.6}, "run_times": ["r²SCAN relaxation in VASP, with core levels and a triplet's single point (216 atoms): 1,884 s on 16 vCPUs (AMD EPYC).", "r²SCAN relaxation of the perfect cell in VASP, with core levels (216 atoms): 697 s on 16 vCPUs (AMD EPYC).", "r²SCAN single point in VASP, and its Bader charges in critic2, 2 runs (216 atoms): 859 to 885 s each on 16 vCPUs (AMD EPYC).", "r²SCAN single points without a core hole and with each, in VASP, from a semilocal warm-up, 4 runs (216 atoms): 819 to 1,200 s each on 16 vCPUs (AMD EPYC, Intel Xeon).", "HSE06 single point without a core hole, in VASP, from a semilocal warm-up, 4 runs (216 atoms): 1,631 to 2,342 s each on 16 vCPUs (AMD EPYC, Intel Xeon).", "HSE06 single point with a core hole, in VASP, from a semilocal warm-up, 4 runs (216 atoms): 1,538 to 2,611 s each on 16 vCPUs (AMD EPYC).", "PBEsol single points without a core hole and with each, in VASP, from a semilocal warm-up, 4 runs (216 atoms): 280 to 514 s each on 16 vCPUs (AMD EPYC, Intel Xeon).", "PBEsol single point without a core hole, in VASP, from a semilocal warm-up (216 atoms): 227 s on 16 vCPUs (Intel Xeon)."]}